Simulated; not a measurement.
{"formula": "Co3OF5", "space_group": "Pmn2_1", "property": "electric field gradients and quadrupole couplings", "method": {"name": "r²SCAN+U (U = 2.3 eV on Co)", "program": "dft", "known_error": "In our tests on 74 crystals, none a known magnet or with a U, 83 quadrupole couplings lay typically 10% from the measured ones, but small ones can be far off, and in four salts with nearly degenerate d orbitals Fe's Mössbauer splittings were mostly 1.6 to 3 times too large."}, "notes": ["The gradients are for atoms at rest. Vzz is the tensor's principal value of largest size. A coupling is the size of eQVzz/h, for the isotope's tabulated quadrupole moment Q (Stone, IAEA, INDC(NDS)-0833, 2021). A site's number counts its element's sites in the structure's order.", "The gradients are those of the magnetic state, whose order, uneven filling of the orbitals or slight distortion can give a site a gradient or an asymmetry that the structure's symmetry forbids. Where it makes a site's atoms differ, the largest is given. An NQR line leaves out the hyperfine field of that order, which would split it.", "The remaining notes are on the crystal's structure and ground state.", "In our tests on five chlorides and bromides, the gap in r²SCAN with a U was up to 1.5 eV too narrow. We have tested no fluoride, whose gap may be several eV too narrow.", "r²SCAN+U can choose the wrong magnetic order, or give one to a crystal that really has none."], "caution": "Some of these results are doubtful; see the notes after them.", "values": {"sites": {"Co1": {"Vzz_1e21_V_per_m2": 7.53, "asymmetry": 0.2, "Vzz_axis": "towards a neighbouring O", "isotope": "59Co", "quadrupole_coupling_size_MHz": 76.4, "highest_NQR_line_MHz": 16.3}, "Co2": {"Vzz_1e21_V_per_m2": -9.95, "asymmetry": 0.41, "Vzz_axis": "at 48° to its shortest bond (to O)", "isotope": "59Co", "quadrupole_coupling_size_MHz": 101, "highest_NQR_line_MHz": 21.3}, "O": {"Vzz_1e21_V_per_m2": -3.87, "asymmetry": 0.06, "isotope": "17O", "quadrupole_coupling_size_MHz": 2.4, "highest_NQR_line_MHz": 0.719}, "F1": {"Vzz_1e21_V_per_m2": -7.65, "asymmetry": 0.97}, "F2": {"Vzz_1e21_V_per_m2": -7.7, "asymmetry": 0.4}, "F3": {"Vzz_1e21_V_per_m2": -7.66, "asymmetry": 0.35}}}, "structure": {"cell": {"a": 9.417, "b": 4.652, "c": 4.616}, "sites": [["Co", "2a", 0, 0.2114, 0], ["Co", "4b", 0.1604, 0.7502, 0.4606], ["O", "2a", 0, 0.9448, 0.2656], ["F", "2a", 0, 0.5249, 0.6867], ["F", "4b", 0.1652, 0.0518, 0.7717], ["F", "4b", 0.1669, 0.4376, 0.161]], "relaxed_in": "r²SCAN+U (U = 2.3 eV on Co)", "starting_structure": "a calculated one from the Materials Project"}, "ground_state": {"method": "r²SCAN+U", "program": "dft", "energy_above_hull_meV_per_atom": 47, "magnetic_order": "antiferromagnetic", "kind_of_order_is_decided_in_this_method": false}, "notes_on_the_results": {"notes": ["By Löwdin's projections, Co1's d orbitals hold 6.92 electrons, and dxy + dx²−y² − (dxz + dyz)/2 − dz² is +0.54, with z along the axis of Vzz; Co2's d orbitals hold 7.18 electrons, and dxy + dx²−y² − (dxz + dyz)/2 − dz² is −0.36, with z along the axis of Vzz. These counts move charge from anions to cations, so they compare only between sites with like neighbours, and to about 0.03 electron. A positive imbalance makes Vzz more positive, but uneven p orbitals, which aren't counted, often outweigh it.", "Where the asymmetry is near 1, Vzz's sign and axis say little.", "The remaining notes are on the crystal's structure and ground state.", "The electrons with a U may settle in several states, and this is the lowest that a search found in this cell."]}, "run_times": {"this_property": ["r²SCAN+U single point with electric field gradients (18 atoms, 180 k-points, spin-polarised): 76 s on 16 vCPUs (AMD EPYC).", "r²SCAN+U single point (18 atoms, 180 k-points, spin-polarised): 78 s on 16 vCPUs (AMD EPYC).", "Together these used 41 vCPU-minutes."]}}